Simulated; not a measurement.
{"formula": "ZrSnSe4", "space_group": "Cmc2_1", "property": "spin–orbit splittings at the band edges", "method": {"name": "r²SCAN with spin–orbit coupling", "program": "dft", "known_error": "In our tests on 11 semiconductors with no atom heavier than tellurium, r²SCAN's split-off energies were typically 5% under the measured ones (in Carrier and Wei, arXiv:cond-mat/0403409), while its gaps are usually too narrow, and its spin splittings have had only one test against measurement (Sakano et al., arXiv:1205.3005)."}, "notes": ["The bands, and so the gap, were made self-consistent with spin–orbit coupling, with no atom moved.", "Coordinates of k are in the reciprocal axes of the conventional cell."], "caution": "The crystal's structure or ground state is in some doubt; see the notes after the results.", "structure": {"cell": {"a": 3.811, "b": 15.375, "c": 10.879}, "sites": [["Zr", "4a", 0, 0.1478, 0], ["Sn", "4a", 0, 0.2817, 0.2004], ["Se", "4a", 0, 0.1058, 0.7437], ["Se", "4a", 0, 0.2304, 0.4333], ["Se", "4a", 0, 0.4049, 0.6703], ["Se", "4a", 0, 0.4818, 0.4831]], "relaxed_in": "r²SCAN+rVV10", "starting_structure": "a calculated one from the Alexandria database"}, "values": {"r²SCAN_gap_without_the_coupling_eV": 0.7, "r²SCAN_gap_with_the_coupling_eV": 0.68, "valence_top_at": "near k = (0.03, 1, 0)", "conduction_bottom_at": "zone-boundary point k = (0, 0, 0.5)", "valence_spin_splitting_meV": 18, "valence_spin_splitting_coefficient_α_eV_Å": 0.21, "conduction_spin_splitting_meV": 0}, "ground_state": {"method": "r²SCAN+rVV10", "program": "dft", "energy_above_hull_meV_per_atom": 49, "magnetic_order": "none"}, "notes_on_the_results": {"notes": ["Without the coupling, neither edge is a threefold level that lies clear of the other bands, so no split-off energy is given.", "Spins at the valence edge: the band's two branches lie 18 meV apart. The edge lies 0.046 Å⁻¹ from the zone-boundary point k = (0, 1, 0), where time reversal makes them meet, and 6.6 meV higher than the band there. Near that point they part by 2αk, with a linear coefficient α of 0.21 eV Å along [1 0 0], 0.12 along [0 1 0], and next to nothing at right angles to both. The spins circle round the point at right angles to k, in Rashba's pattern. Their component along any one axis makes up at most 77% of their squared length, with each direction of k weighted by its splitting squared. Rashba's pattern makes up 92% of the spins' squared length, with the same weights.", "Spins at the conduction edge: the band's two branches lie within 1 meV of each other. At the zone-boundary point k = (0, 0, 0.5) the level is fourfold, or nearly, so no one linear coefficient describes it.", "The remaining notes are on the crystal's structure and ground state.", "At its size, the gap in r²SCAN+rVV10 is typically 20 to 40% too narrow, by our tests, and can be under half the real one."]}, "run_times": {"this_property": ["r²SCAN single point, 2 runs (12 atoms): 14 s (48 k-points) and 22 s (120 k-points) on 4 vCPUs (AMD EPYC).", "r²SCAN single point with band energies (12 atoms, 80 k-points, bands at 99 k-points): 26 s on 16 vCPUs (AMD EPYC).", "r²SCAN single point with band energies (12 atoms, 80 k-points, bands at 8 k-points): 22 s on 4 vCPUs (AMD EPYC).", "r²SCAN+SOC single point with band energies (12 atoms, 81 k-points, with a search for the band edges over many further k-points): 79 s on 16 vCPUs (AMD EPYC).", "Together these used 32 vCPU-minutes."]}}